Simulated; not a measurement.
{"formula": "TiW", "space_group": "Pmmn", "property": "electric field gradients and quadrupole couplings", "method": {"name": "r²SCAN", "program": "dft", "known_error": "In our tests on 74 crystals, 83 quadrupole couplings of various elements lay typically 10% from the measured ones, and within 25% four times in five, though small ones can be far off."}, "notes": ["The gradients are for atoms at rest. Vzz is the tensor's principal value of largest size. A coupling is the size of eQVzz/h, for the isotope's tabulated quadrupole moment Q (Stone, IAEA, INDC(NDS)-0833, 2021). A site's number counts its element's sites in the structure's order.", "Spin–orbit coupling is left out, which can move the gradients at and beside W. In our tests it moved some heavy elements' by next to nothing, and Bi's in Bi₂Se₃ by over half.", "We haven't compared a gradient at W1, W2 and W3 with measurement, so the known error doesn't cover it."], "caution": "Some of these results are doubtful; see the notes after them.", "structure": {"origin_choice": 2, "cell": {"a": 4.503, "b": 6.365, "c": 9.03}, "sites": [["Ti", "2a", 0.25, 0.25, 0.1197], ["Ti", "2a", 0.25, 0.25, 0.6436], ["Ti", "4e", 0.25, 0.0017, 0.3816], ["W", "2b", 0.25, 0.75, 0.1205], ["W", "2b", 0.25, 0.75, 0.6386], ["W", "4e", 0.25, 0.5015, 0.8744]], "relaxed_in": "r²SCAN", "starting_structure": "a calculated one from the Open Quantum Materials Database"}, "values": {"sites": {"Ti1": {"Vzz_1e21_V_per_m2": -1.89, "asymmetry": 0.0, "Vzz_axis": "along a", "isotope": "49Ti", "quadrupole_coupling_size_MHz": 11.3, "highest_NQR_line_MHz": 2.42}, "Ti2": {"Vzz_1e21_V_per_m2": 2.82, "asymmetry": 0.3, "Vzz_axis": "along a", "isotope": "49Ti", "quadrupole_coupling_size_MHz": 16.9, "highest_NQR_line_MHz": 3.58}, "Ti3": {"Vzz_1e21_V_per_m2": -0.8, "asymmetry": 0.57, "Vzz_axis": "at 89° to its shortest bond (to W)", "isotope": "49Ti", "quadrupole_coupling_size_MHz": 4.79, "highest_NQR_line_MHz": 0.991}, "W1": {"Vzz_1e21_V_per_m2": -7.65, "asymmetry": 0.13}, "W2": {"Vzz_1e21_V_per_m2": 10.3, "asymmetry": 0.05}, "W3": {"Vzz_1e21_V_per_m2": -2.21, "asymmetry": 0.2}}}, "ground_state": {"method": "r²SCAN", "program": "dft", "energy_above_hull_meV_per_atom": 46, "magnetic_order": "none"}, "notes_on_the_results": {"notes": ["At Ti3, a coarser mesh of k-points changes the gradient by 7%.", "At W1, W2 and W3, a coarser mesh of k-points may change the gradient by up to a quarter, or by 0.04 × 10²¹ V/m² where it is small."]}, "run_times": {"this_property": ["r²SCAN single point with electric field gradients, 2 runs (16 atoms): 13 s (320 k-points) and 26 s (700 k-points) on 16 vCPUs (AMD EPYC)."]}}